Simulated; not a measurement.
{"title": "Ga(CH₃)₂* → GaCH₃* + CH₃*, at the two atoms of one dimer (Ge–Ga(CH₃)₂ and Ge–CH₃) on Si(001)-2×1, with its top layer of Ge", "sort": "decomposition of an adsorbed fragment", "process": "epitaxy on Si from the vapour, or its doping, pretreatment or contamination", "equation": "Ga(CH₃)₂* → GaCH₃* + CH₃*", "surface": "Si(001)-2×1, with its top layer of Ge: rows of dimers, eight to a cell. It is clean but for the reacting site. The site is the two atoms of one dimer (Ge and Ge), of which the first bears Ga(CH₃)₂ and the second CH₃. In the equation, * marks a group on the surface.", "series": [{"series": "decomposition of an adsorbed fragment, as the top layers change (reaction: Ga(CH₃)₂* → GaCH₃* + CH₃*; crystal: Si; face: (001)-2×1; cover of the other sites: none; site: the two atoms of one dimer; other atom's group: CH₃)", "what_changes": "the top layers", "here": "with its top layer of Ge, at the two atoms of one dimer (Ge–Ga(CH₃)₂ and Ge–CH₃)"}, {"series": "decomposition of an adsorbed fragment, as the reaction changes (crystal: Si; face: (001)-2×1; cover of the other sites: none; site: the two atoms of one dimer; other atom's group: CH₃; top layers: with its top layer of Ge)", "what_changes": "the reaction", "here": "Ga(CH₃)₂* → GaCH₃* + CH₃*, at the two atoms of one dimer (Ge–Ga(CH₃)₂ and Ge–CH₃)"}], "method": {"slab": "The slab has 7 atomic layers, and was built at the bulk's r²SCAN+rVV10 lattice constants. Its lowest two layers are held, as is the underside's ending of H. The top's reconstruction and cover were chosen, and weren't tested against others. For this record DFT relaxed all but the 64 held atoms of the slab's 157 (GaGe₁₆Si₉₆C₃H₄₁), in a periodic cell of 15.37 by 15.37 Å at 90° (2.36 nm²) that is 25 Å high. Any DFT that went into making the slab beforehand, as for its lattice constants, was done in our DFT code, another plane-wave PAW code.", "dft": "Plane-wave PAW DFT in VASP 6.6.1, with a cutoff of 500 eV, the single k-point (0.25, 0.25), Gaussian smearing of 0.02 eV and a dipole correction. The PAW datasets are VASP's C_GW_new, Ga_d, Ge_d, H_GW and Si, whose projectors are applied in real space on slabs. Structures were converged on r²SCAN+rVV10's own forces, to 0.03 eV/Å unless a doubt says otherwise, by our optimiser, in which a learned potential only chooses the next point. Each energy is then a single point from a fresh start, with its total moment held at a whole number. Where a closed shell on a slab had orbitals that polarise easily, or a narrow gap, a start with opposed moments was tried too, and a triplet if that won, if the gap was narrow or, in r²SCAN+rVV10, if one atom had filled and empty levels close together. A molecule with a small gap was tried at other total moments. Other methods began from r²SCAN+rVV10's moments, and on a slab kept an open shell's total. The lowest state is given, and that search can miss a lower one. The values in HSE06-D3(BJ), rev-vdW-DF2 and RPBE are such single points on r²SCAN+rVV10's structures, and not those methods' own minima or saddles. RPBE has no dispersion term, so can put a state that dispersion binds, as it does a large adsorbed molecule, far too high. Short launches in RPBE start each run, seed its spins, and print the charges of r²SCAN+rVV10's orbitals, which they then hold still. Their energies and forces, of which VASP can warn, aren't used.", "search": "Paths were searched with the potential PET-MAD (PET-MAD-S 1.6, learned from r²SCAN without spin), with D3(BJ) added. From 13 choices of reacting atoms it relaxed 112 poses with the bonds half made, tried to climb from 16 of them to saddles, and drove the bonds from 10 other starts, and found 6 paths, repeats included. The choices were of these sorts: the group's CH₃ moves to a surface Ge atom that is two bonds from its site, and its Ga atom bonds to a surface Ge atom that is bonded to its site; the group's CH₃ moves to a surface Ge atom that is two bonds from its site, and its Ga atom bonds to a surface Ge atom that is two bonds from its site; the group's CH₃ moves to a surface Ge atom that is two bonds from its site, and its Ga atom bonds to a surface Ge atom that is three or more bonds from its site; the group's CH₃ moves to a surface Ge atom that is three or more bonds from its site, and its Ga atom bonds to a surface Ge atom that is bonded to its site; the group's CH₃ moves to a surface Ge atom that is three or more bonds from its site, and its Ga atom bonds to a surface Ge atom that is two bonds from its site; the group's CH₃ moves to a surface Ge atom that is three or more bonds from its site, and its Ga atom bonds to a surface Ge atom that is three or more bonds from its site. 3 of the lowest paths were then tried in DFT. The record gives one that runs downhill from the gas if there is one, and otherwise the lowest, preferring those without side reactions. Each saddle has a negative curvature in DFT, and was followed down on both sides. A lower path, or another reaction altogether, may exist.", "zero_point_terms": "They are harmonic, from the vibrations of 16 atoms at and around the reacting bonds, with all the others held. Each is for r²SCAN+rVV10's own states, and needn't suit a method whose value is between others. DFT's are from central differences of 0.03 Å, which soften the turning of an X–H, so that a free H₂'s or HF's reads up to about 200i cm⁻¹. "}, "known_errors": ["This sort of step missed our check against measurements. Against a barrier that we estimated from the measured lifetime of SiH₃ on Si(001) and an assumed prefactor, with zero-point terms added and the lowest of our mechanisms, r²SCAN+rVV10 was 0.34 eV too low (36% of its size). On the same structures the error was 0.34 eV (37%) in HSE06-D3(BJ), 0.53 eV (56%) in rev-vdW-DF2, 0.40 eV (43%) in RPBE. These checks, and any counts of repeated searches, are from calculations in our DFT code, another code. On our DFT code's structures for 81 cases, VASP's barriers and energies differed from that code's by a mean 0.016 eV in r²SCAN+rVV10 (1.4% of their mean size), by 0.009 eV or less in HSE06-D3(BJ) and RPBE (under 1%), and by 0.031 eV in rev-vdW-DF2 (3%). In the 38 quickest of 64 cases that were repeated whole, r²SCAN+rVV10's values differed by a median 0.013 eV (1%). But three of those searches ended with another path or site, and had values up to fourfold, or 1.5 eV, apart.", "In 94 random steps of this kind, a second search with two to four times the tries found a path more than 0.1 eV lower, or one with no barrier, in 6, where barriers averaged 1.0 eV. Six slower ones hadn't ended, and neither search can find a mechanism that wasn't among its routes.", "In our DFT code, a finer k-mesh moved barriers and reaction energies by under 0.01 eV on average (under 1%), and by 0.17 eV at most.", "Energies are electronic ones, extrapolated to no smearing, with no zero-point, thermal or entropy terms and no spin–orbit coupling. They hold for this slab and coverage, and the slab's size wasn't varied for this case."], "reacting_bonds": {"site_and_mechanism": "the group's CH₃ moves to a surface Ge atom that is two bonds from its site", "bonds_to_form": ["C154–Ge15"], "bonds_to_break": ["Ga149–C154"]}, "outcome": "One saddle was found on the path.", "values": [{"quantity": "barrier", "definition": "The energy of the saddle less that of the surface before the step.", "eV": null}, {"quantity": "reverse barrier", "definition": "The energy of the saddle less that of the path's end.", "eV": null}, {"quantity": "reaction energy", "definition": "The energy of the path's end less that of the surface before the step. It's negative where the step releases energy. The product is the minimum in which this path ends, and may not be the lowest.", "eV": {"r²SCAN+rVV10": 0.13, "HSE06-D3(BJ)": 0.1, "rev-vdW-DF2": 0.11, "RPBE": 0.24}, "agreement": "The slab's 3 methods with dispersion agree on the sign, and span 0.03 eV, or 23% of r²SCAN+rVV10's value. RPBE, without dispersion, has the same sign as r²SCAN+rVV10.", "zero_point_term_to_add_eV": {"r²SCAN+rVV10": 0.01}}, {"quantity": "reaction energy to the lowest product found", "definition": "The same equation's energy, to the lowest product of a separate search over sites and conformers, which was built by rule and relaxed by DFT. No path to that product was calculated. This case's series take this value. Its route or site, before it relaxed: the group's Ga atom bridges to a Ge atom of the next dimer along the row, and what it loses takes that dimer's other atom. In it Ge15 is bonded to Si27, Si31, Ga149 and Ge16; Ge16 is bonded to C150, Si28, Si32 and Ge15; Ga149 is bonded to C154, Ge15, Ge11 and Si27; C150 is bonded to H153, H152, H151 and Ge16.", "eV": {"r²SCAN+rVV10": -0.81, "HSE06-D3(BJ)": -0.76, "rev-vdW-DF2": -0.68, "RPBE": -0.58}, "agreement": "The slab's 3 methods with dispersion agree on the sign, and span 0.13 eV, or 16% of r²SCAN+rVV10's value. RPBE, without dispersion, has the same sign as r²SCAN+rVV10."}], "notes": ["No rate is given, since the barrier or the vibrations that were calculated don't support one.", "HSE06-D3(BJ)'s exact exchange is on VASP's coarser grid (PRECFOCK = Fast). "], "states": {"about": "All of these are r²SCAN+rVV10's, unless a key names another method. An atom's number is its place in the cell, and a bonded neighbour is any atom within about 1.3 times the sum of the covalent radii, which at a saddle can be a mere contact. Energies count from the surface before the step, with any arriving gas far away. An imaginary wavenumber is from DFT's curvature along a direction that the optimiser's model gave, so its size is roughly a lower limit. Stiff vibrations are the harmonic ones above 1300 cm⁻¹, of the atoms around the reacting bonds alone. A slab's gap and edges are those of the whole thin slab at its k-points, surface states and underside included, so they aren't the material's own. Those points omit Γ, so they can overstate even the slab's gap, and serve only to compare states. The dipole is the whole cell's, and is positive where its positive end is on top. Bader's charges are left out where their basins were doubtful, and on a slab with covalent bonds between like atoms, where their signs can mislead. Hirshfeld's are on another scale, and are usually several times smaller. ", "in_order": [{"state": "the surface before the step", "is": "a minimum", "energy_eV": 0.0, "lengths_Å": {"C154–Ge15": 3.82, "Ga149–C154": 1.96}, "stiff_vibrations_per_cm": [1433, 1439, 3015, 3093, 3115], "bonded_neighbours_Å": {"Ge11": "Si23 2.39, Si27 2.43, Ga149 2.41, Ge12 2.51", "Ge12": "C145 1.97, Si28 2.39, Si24 2.40, Ge11 2.51", "Ge15": "Si31 2.37, Si27 2.37, Ge16 2.50", "Ga149": "C154 1.96, C150 1.97, Ge11 2.41", "C154": "H157 1.09, H155 1.09, H156 1.09, Ga149 1.96"}, "hirshfeld_charges_e": {"Ge11": -0.05, "Ge12": 0.11, "Ge15": 0.11, "Ga149": 0.36, "C154": -0.23}, "gap_eV": {"r²SCAN+rVV10": 0.89, "HSE06-D3(BJ)": 1.28}, "band_edges_from_the_vacuum_eV": {"r²SCAN+rVV10": {"highest_filled": -5.07, "lowest_empty": -4.18}, "HSE06-D3(BJ)": {"highest_filled": -5.23, "lowest_empty": -3.95}}, "dipole_e_Å": 0.28}, {"state": "the path's start", "is": "a minimum", "energy_eV": 0.0, "lengths_Å": {"C154–Ge15": 3.72, "Ga149–C154": 1.96}}, {"state": "the saddle", "is": "a saddle", "lengths_Å": {"C154–Ge15": 2.29, "Ga149–C154": 2.22}, "angles_deg": {"Ga149–C154–Ge15": 120}, "imaginary_wavenumber_per_cm": 485, "stiff_vibrations_per_cm": [1393, 3002, 3182, 3219], "bonded_neighbours_Å": {"Ge11": "Si23 2.39, Si27 2.42, Ga149 2.41, Ge12 2.54", "Ge12": "C145 1.97, Si28 2.40, Si24 2.40, Ge11 2.54", "Ge15": "C154 2.29, Si31 2.39, Si27 2.41, Ge16 2.56", "Ga149": "C150 1.95, C154 2.22, Ge11 2.41", "C154": "H156 1.08, H157 1.09, H155 1.09, Ga149 2.22, Ge15 2.29"}, "hirshfeld_charges_e": {"Ge11": -0.05, "Ge12": 0.12, "Ge15": 0.1, "Ga149": 0.39, "C154": -0.2}, "gap_eV": {"r²SCAN+rVV10": 0.82, "HSE06-D3(BJ)": 1.19}, "dipole_e_Å": 0.54}, {"state": "the path's end", "is": "a minimum", "energy_eV": 0.13, "lengths_Å": {"C154–Ge15": 1.99, "Ga149–C154": 3.39}, "stiff_vibrations_per_cm": [1430, 1443, 2986, 3078, 3113], "bonded_neighbours_Å": {"Ge11": "Ga149 2.34, Si23 2.39, Si27 2.43, Ge12 2.54", "Ge12": "C145 1.96, Si28 2.40, Si24 2.40, Ge11 2.54", "Ge15": "C154 1.99, Si27 2.40, Si31 2.40, Ge16 2.57", "Ga149": "C150 1.94, Ge11 2.34", "C154": "H156 1.09, H155 1.09, H157 1.10, Ge15 1.99"}, "hirshfeld_charges_e": {"Ge11": -0.03, "Ge12": 0.13, "Ge15": 0.07, "Ga149": 0.42, "C154": -0.2}, "gap_eV": {"r²SCAN+rVV10": 0.7, "HSE06-D3(BJ)": 1.04}, "dipole_e_Å": 0.54}]}, "structures": {"about": "Positions in Å of the reacting groups and the atoms that hold them, with the vacuum along +z. The slab is periodic in its plane, so two bonded atoms may be printed a cell apart. The minima and saddles are r²SCAN+rVV10's.", "the path's start": "Ge11 8.44 7.66 15.11; Ge12 10.95 7.70 15.02; Ge15 8.67 11.55 14.61; Ge16 11.05 11.51 15.39; Si23 7.77 5.81 13.74; Si24 11.43 5.70 13.79; Si27 7.79 9.53 13.71; Si28 11.44 9.69 13.79; Si31 7.76 13.57 13.80; C145 11.65 7.70 16.86; Ga149 7.05 8.56 16.86; C150 5.20 7.93 17.08; C154 7.73 10.08 17.90; H155 7.11 10.97 17.72; H156 7.65 9.84 18.96; H157 8.77 10.33 17.67", "the saddle": "Ge11 8.39 7.72 15.00; Ge12 10.94 7.72 15.01; Ge15 8.54 11.54 14.86; Ge16 11.03 11.51 15.41; Si23 7.75 5.80 13.74; Si24 11.41 5.70 13.80; Si27 7.86 9.61 13.59; Si28 11.43 9.72 13.78; Si31 7.76 13.56 13.82; C145 11.61 7.73 16.86; Ga149 6.95 8.52 16.75; C150 5.36 8.19 17.83; C154 7.46 10.68 16.68; H155 6.68 10.60 15.93; H156 7.25 11.31 17.54; H157 8.44 10.20 16.64", "the path's end": "Ge11 8.52 7.67 14.87; Ge12 11.05 7.71 14.99; Ge15 8.45 11.54 15.06; Ge16 11.00 11.52 15.43; Si23 7.77 5.74 13.69; Si24 11.43 5.67 13.79; Si27 7.80 9.68 13.70; Si28 11.42 9.75 13.79; Si31 7.80 13.49 13.81; C145 11.63 7.70 16.87; Ga149 6.86 8.15 16.46; C150 5.29 8.63 17.49; C154 7.53 11.45 16.82; H155 6.45 11.41 16.70; H156 7.79 12.34 17.40; H157 7.88 10.58 17.39"}, "run_times": ["relaxations with the learned potential PET-MAD and D3(BJ) (157 atoms): 155 s on 8 vCPUs (AMD EPYC).", "r²SCAN+rVV10 relaxation in VASP, with the learned potential PET-MAD choosing the steps, 12 runs (157 to 159 atoms): 1,106 to 5,840 s each on 32 vCPUs (AMD EPYC, Intel Xeon).", "r²SCAN+rVV10 single point in VASP, after a rough start in RPBE, 16 runs (157 atoms): 1,656 to 8,419 s each on 32 vCPUs (AMD EPYC, Intel Xeon).", "search for the step's paths with the learned potential PET-MAD and D3(BJ) (157 atoms): 3,606 s on 16 vCPUs (AMD EPYC).", "r²SCAN+rVV10 search for saddles and their ends in VASP, with the learned potential PET-MAD choosing the steps (157 atoms): 52,432 s on 32 vCPUs (AMD EPYC).", "rev-vdW-DF2 single point in VASP, after a rough start in RPBE, 5 runs (157 atoms): 902 to 2,628 s each on 16 vCPUs (AMD EPYC, Intel Xeon).", "RPBE single point in VASP, after a rough start in RPBE, 5 runs (157 atoms): 536 to 938 s each on 16 vCPUs (AMD EPYC, Intel Xeon).", "HSE06-D3(BJ) single point in VASP, after a rough start in RPBE, 6 runs (157 atoms): 1,550 to 4,256 s each on 32 vCPUs (AMD EPYC, Intel Xeon).", "rev-vdW-DF2 single point in VASP, after a rough start in RPBE (157 atoms): 780 s on 32 vCPUs (Intel Xeon).", "RPBE single point in VASP, after a rough start in RPBE (157 atoms): 850 s on 32 vCPUs (Intel Xeon).", "r²SCAN+rVV10 force constants by finite differences in VASP, 5 runs (157 atoms): 15,097 to 42,904 s each on 32 vCPUs (AMD EPYC, Intel Xeon).", "search for the lowest product with the learned potential PET-MAD and D3(BJ) (157 atoms): 589 s on 16 vCPUs (AMD EPYC)."]}